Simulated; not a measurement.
{"formula": "CaNb2Rh3", "space_group": "P4/mmm", "property": "plasma frequency and Fermi velocity", "method": {"name": "r²SCAN", "program": "The DFT code and BoltzTraP2 26.3.1", "known_error": "In our tests on 28 metals, its plasma frequencies missed the measured ones by 13% in the median and were mostly too high, most of all in the magnets Fe and FeSn, at 1.7 and 2.6 times the measured."}, "notes": ["BoltzTraP2 interpolated the bands from 462 irreducible k-points. The sums over the Fermi surface are at 300 K, without spin–orbit coupling. The plasma frequency is Drude's, unscreened. All electrons are taken to have one mean free path λ, which isn't calculated. Correlations that make electrons heavier are left out."], "structure": {"cell": {"a": 3.139, "c": 10.701}, "sites": [["Ca", "1a", 0, 0, 0], ["Nb", "2g", 0, 0, 0.3427], ["Rh", "1d", 0.5, 0.5, 0.5], ["Rh", "2h", 0.5, 0.5, 0.2093]], "relaxed_in": "r²SCAN", "starting_structure": "a calculated one from the Alexandria database"}, "values": {"plasma_frequency_eV": 3.37, "rms_fermi_velocity_1e5_m_per_s": 2.69, "resistivity_times_mean_free_path_1e-16_ohm_m2": 13.3, "lowest_plasma_frequency_eV": 1.75, "highest_plasma_frequency_eV": 3.94, "resistivity_times_mean_free_path_along_best_axis_1e-16_ohm_m2": 10.1, "resistivity_times_mean_free_path_along_worst_axis_1e-16_ohm_m2": 35.5}, "ground_state": {"method": "r²SCAN", "program": "dft", "energy_above_hull_meV_per_atom": 69, "magnetic_order": "none"}, "notes_on_the_results": {"notes": ["The plasma frequency is 3.94 eV in the ab plane and 1.75 along c, with a root mean square of 3.37. On their own k-mesh, these sums have 1.06 states per eV and atom at the Fermi level.", "The resistivity times λ is 10.1 × 10⁻¹⁶ Ω m² in the ab plane and 35.5 along c, with a harmonic mean of 13.3."]}, "run_times": {"this_property": ["r²SCAN single point with band energies, 4 runs (6 atoms, 486 k-points): from 10 s (bands at 84 k-points) to 27 s (bands at 320 k-points) on 4 vCPUs (AMD EPYC), summing to 77 s.", "r²SCAN single point with band energies (6 atoms, 486 k-points, bands at 462 k-points): 11 s on 16 vCPUs (AMD EPYC).", "BoltzTraP2, band interpolation and Boltzmann transport, 3 runs (6 atoms, 6 bands): from 4 s (84 irreducible k-points) to 5 s (462 irreducible k-points) on 4 vCPUs (Intel Xeon), summing to 13 s.", "Together these used 8.9 vCPU-minutes."]}}